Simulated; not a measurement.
{"formula": "SrAl2O4", "space_group": "P2_1", "property": "the gap's shift by zero-point motion and by warming, and its slope", "method": {"name": "the gap with temperature, starting from the crystal as relaxed in r²SCAN", "program": "VASP 6.6.1; our DFT code; the learned potential PET-OMAD; the learned potential PET-MAD; the learned potential PET-OMat", "settings": {"functional": "r2SCAN"}, "run_in": "r²SCAN", "by_quantity": ["band gap: r²SCAN's gap plus its shift to 300 K, by r²SCAN's harmonic phonons, and in part a learned potential's expansion of a structure that it relaxed and DFT didn't", "slope of the gap with temperature, zero-point shift of the gap: r²SCAN's harmonic phonons, and in part a learned potential's expansion of a structure that it relaxed and DFT didn't"], "in_general": "Second-order perturbation theory (Allen, Heine and Cardona, non-adiabatic) shifts the ground state's band edges by PBEsol's or r²SCAN's harmonic phonons, corrected for long polar waves. Thermal expansion comes from a learned potential, which relaxes the crystal itself, and its effect from the ground state's method. Anharmonicity, spin–orbit coupling and excitons are omitted. PBE's zero-point shifts mostly lie within 25% of measured ones (Miglio and others, 2020), and slopes are usually too gentle. A run that names no functional takes r²SCAN where the tool allows that for the crystal, and otherwise PBEsol. In our tests on 15 crystals, r²SCAN's zero-point shifts were 40% over measured ones at the median. PBEsol's shifts are ABINIT's or Quantum ESPRESSO 7.5's, with our own pseudopotentials. r²SCAN's are VASP's, from displaced supercells. Our scripts join the sums and work out α, the expansion, supercells' force constants and, outside ABINIT, the longest waves."}, "caution": "Some of these results are doubtful; see the notes after them.", "structure": {"cell": {"a": 5.164, "b": 8.808, "c": 8.445, "beta": 93.5}, "sites": [["Sr", "2a", 0.199, 0, 0.0303], ["Sr", "2a", 0.2516, 0.9929, 0.4898], ["Al", "2a", 0.2, 0.323, 0.32], ["Al", "2a", 0.2222, 0.3247, 0.7082], ["Al", "2a", 0.2713, 0.6547, 0.2], ["Al", "2a", 0.2883, 0.662, 0.8099], ["O", "2a", 0.0623, 0.1985, 0.8287], ["O", "2a", 0.0979, 0.8276, 0.7941], ["O", "2a", 0.1016, 0.5093, 0.7322], ["O", "2a", 0.1181, 0.275, 0.5131], ["O", "2a", 0.3439, 0.5027, 0.3282], ["O", "2a", 0.3541, 0.6064, 0.0082], ["O", "2a", 0.4083, 0.1769, 0.2687], ["O", "2a", 0.4369, 0.8218, 0.2639]], "relaxed_in": "r²SCAN", "starting_structure": "a measured one from the Crystallography Open Database"}, "values": {"zero-point_shift_of_the_gap_with_r²SCAN's_phonons_in_meV": -673, "shift_of_the_gap_at_300_K_from_the_static_crystal's_with_r²SCAN's_phonons_in_meV": -912, "change_of_the_gap_with_temperature_near_300_K_with_r²SCAN's_phonons_in_meV/K": -1.311, "change_of_the_gap_with_temperature_near_300_K_at_a_fixed_lattice_with_r²SCAN's_phonons_in_meV/K": -1.172, "zero-point_shift_of_the_gap_at_a_fixed_lattice_with_r²SCAN's_phonons_in_meV": -626, "shift_of_the_gap_at_300_K_at_a_fixed_lattice_with_r²SCAN's_phonons_in_meV": -839, "band_gap_at_300_K_with_r²SCAN's_phonons_in_eV": 4.01, "Fröhlich_coupling_α_of_the_more_strongly_coupled_carrier_with_r²SCAN's_phonons": 9.3}, "notes_on_the_results": {"notes": ["The gap with temperature, by the non-adiabatic theory of Allen, Heine and Cardona in VASP, with r²SCAN's electrons and harmonic phonons in the ground state's own cell. Relaxed again in this calculation, the atoms move by up to 0.01 Å. Between the ground state's band edges this calculation has a gap of 4.92 eV.", "At a fixed lattice, zero-point motion moves the valence edge (at the zone-boundary point k = (0.5, 0, 0)) by +425 meV and the conduction edge (at Γ) by −201, and so the gap by −626. At 300 K these are +571, −268 and −839 meV.", "For comparison, the long-range field of polar phonons alone would bind a hole by 472 meV (α = 9.3, with ⟨√m⟩² = 4.5 electron masses), and an electron by 146 meV (α = 2.9, with ⟨√m⟩² = 0.43 electron masses). That is Fröhlich's αħω, with ε∞ = 2.8, ε₀ = 8.7 and a mean polar phonon of 51 meV. The Born charges and ε∞ are by perturbation theory in our DFT code, with r²SCAN.", "The phonons' mean energy is 53 meV. The atoms' root mean square displacements along one axis at 0 and 300 K are, in pm: O 5.9 and 9.5; Al 4.3 and 7.1; Sr 4.2 and 8.9.", "The thermal expansion is by the quasi-harmonic approximation to first order, in the learned potential PET-OMAD, on a structure that the potential relaxed and DFT didn't. Put on the ground state's own cell, it changes the volume by +0.80% at 0 K and +1.27% at 300 K, by which temperature it has changed a by +0.33%, b by +0.43% and c by +0.50%. In r²SCAN that moves the gap by −47 and −73 meV, with a slope of −0.139 meV/K near 300 K. A second learned potential, PET-OMat, gives its own expansion, likewise of a structure that it relaxed, by which the gap in r²SCAN moves by −45 and −73 meV, with a slope of −0.146 meV/K. Such potentials' expansions are typically 10 to 20% off measurement, and they often err on which axis expands more.", "In all, the gap lies −673 meV from the static crystal's at 0 K, and −912 meV at 300 K. Near 300 K it changes by −1.311 meV/K: −1.172 by vibrations and −0.139 by expansion. With r²SCAN's static gap of 4.92 eV, that leaves 4.01 eV at 300 K.", "The phonons were calculated in one supercell, of 56 atoms and with one wave vector for its electrons, and interpolated to a mesh of 16×8×10, with a correction for longer polar waves. Halving that mesh moves the shifts at 0 and 300 K by 30 and 16 meV, and the slope by 0.06 meV/K. A hole couples so strongly that it may well trap itself, which this theory leaves out. The sum's broadening, of 20 meV, makes the polar phonons' part of the slope a tenth or two too steep. The interpolation has the atoms' dipoles but not their quadrupoles, which overstates the piezoelectric coupling to sound, and can steepen the gap's fall by a few hundredths of a meV/K."], "on_the_method": {"caveats": ["A hole couples so strongly that it may well trap itself, which this theory leaves out.", "A second learned potential, PET-OMat, gives its own expansion, likewise of a structure that it relaxed, by which the gap in r²SCAN moves by −45 and −73 meV, with a slope of −0.146 meV/K. Such potentials' expansions are typically 10 to 20% off measurement, and they often err on which axis expands more."]}}, "run_times": {"this_calculation": ["Our DFT code, r²SCAN single point (28 atoms, 24 k-points): 19 s on 4 vCPUs (AMD EPYC).", "Our DFT code, r²SCAN single point, 7 runs (28 atoms, 108 k-points): 12 to 33 s each on 16 vCPUs, summing to 2.3 min.", "Our DFT code, r²SCAN DFPT permittivity and Born charges with their ground state (28 atoms, 24 k-points, further k-points of its own for the field's response): 24 s on 16 vCPUs (AMD EPYC).", "The learned potential PET-OMAD, relaxation, and quasi-harmonic phonons in supercells (28-atom unit cell): 5.3 min on 16 vCPUs (AMD EPYC).", "Our DFT code, r²SCAN single point with band energies, 7 runs (28 atoms, 24 k-points, bands at 56 k-points): 12 to 39 s each on 16 vCPUs, summing to 2.3 min.", "The learned potential PET-MAD, relaxation, and quasi-harmonic phonons in supercells (28-atom unit cell): 4.4 min on 16 vCPUs (Intel Xeon).", "The learned potential PET-OMat, relaxation, and quasi-harmonic phonons in supercells (28-atom unit cell): 4.0 min on 16 vCPUs (Intel Xeon)."]}}